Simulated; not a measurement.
{"series": "Ions by the loss of F from TaH₃₋ₙFₙ, in the gas", "what_changes": "the number of H ligands that F replaces, n", "about": "These values are gathered from the members' own records, and the series may have further members that aren't given here. A pair of members is compared in the methods that have both. The methods disagree on it if two put it in opposite orders, each by more than any stated margin, and it's otherwise too close to tell if one is within that margin. Signs are counted likewise. A percentage is null where the mean size is within the margin. Agreement between methods doesn't show that they're right.", "quantities": [{"quantity": "the threshold at 0 K of dissociative attachment, with the electron on what is lost, in eV", "methods_and_checks": ["A threshold is the least energy that an electron has to bring for the parts at rest, with no barrier or resonance calculated, and a negative one means that the step gives out energy. Single points in PySCF, in a triple-zeta basis with diffuse functions (quadruple zeta for CCSD(T)), on ωB97X-D3(BJ) structures, with a shared spin–orbit shift and, unless the value is vertical, zero-point energy. A member may never have been made. Each ion has the lowest form that any start reached. Other isomers weren't searched for, and may lie lower. Thresholds of attachment aren't checked against measurements."], "members": [{"member": "e⁻ + TaH2F → TaH2 + F⁻", "note": "The doublet of TaH2 lies too close to its quartet to be sure of its spin.", "ωB97M-V": 3.56, "PBE0-D3(BJ)": 3.51, "r²SCAN-D4": 3.6, "B2GP-PLYP-D3(BJ)": 3.57, "CCSD(T)": 3.56}, {"member": "e⁻ + TaHF2 → TaHF + F⁻", "note": "The singlet of TaHF2 lies too close to its triplet to be sure of its spin. The doublet of TaHF lies too close to its quartet to be sure of its spin.", "ωB97M-V": 3.6, "PBE0-D3(BJ)": 3.57, "r²SCAN-D4": 3.7, "B2GP-PLYP-D3(BJ)": 3.62, "CCSD(T)": 3.59}, {"member": "e⁻ + TaF3 → TaF2 + F⁻", "note": "The methods disagree on the spin of TaF2: the doublet is lower in ωB97M-V, by up to 0.05 eV. The relaxed TaF2 is taken as the quartet in every method.", "ωB97M-V": 3.37, "PBE0-D3(BJ)": 3.1, "r²SCAN-D4": 3.19, "B2GP-PLYP-D3(BJ)": 3.25, "CCSD(T)": 3.25}], "agreement": {"margin": 0.05, "all methods": {"on_each_member's_sign": {"agree": 3, "disagree": 0}, "on_each_pair's_order": {"agree": 2, "disagree": 0, "too_close_to_tell": 1}}, "PBE0-D3(BJ) against ωB97M-V": {"on_each_member's_sign": {"agree": 3, "disagree": 0}, "on_each_pair's_order": {"agree": 2, "disagree": 0, "too_close_to_tell": 1}, "mean_difference": -0.117, "mean_absolute_difference_as_percent_of_the_mean_size": 3.3, "mean_absolute_difference_in_changes_between_members_as_percent_of_their_mean_size": 104.3}, "r²SCAN-D4 against ωB97M-V": {"on_each_member's_sign": {"agree": 3, "disagree": 0}, "on_each_pair's_order": {"agree": 2, "disagree": 0, "too_close_to_tell": 1}, "mean_difference": -0.0133, "mean_absolute_difference_as_percent_of_the_mean_size": 3.0, "mean_absolute_difference_in_changes_between_members_as_percent_of_their_mean_size": 121.7}, "B2GP-PLYP-D3(BJ) against ωB97M-V": {"on_each_member's_sign": {"agree": 3, "disagree": 0}, "on_each_pair's_order": {"agree": 2, "disagree": 0, "too_close_to_tell": 1}, "mean_difference": -0.03, "mean_absolute_difference_as_percent_of_the_mean_size": 1.4, "mean_absolute_difference_in_changes_between_members_as_percent_of_their_mean_size": 60.9}, "CCSD(T) against ωB97M-V": {"on_each_member's_sign": {"agree": 3, "disagree": 0}, "on_each_pair's_order": {"agree": 2, "disagree": 0, "too_close_to_tell": 1}, "mean_difference": -0.0433, "mean_absolute_difference_as_percent_of_the_mean_size": 1.2, "mean_absolute_difference_in_changes_between_members_as_percent_of_their_mean_size": 52.2}}}, {"quantity": "the threshold at 0 K of dissociative ionisation, in eV", "methods_and_checks": ["A threshold is the least energy that an electron has to bring for the parts at rest, with no barrier or resonance calculated, and a negative one means that the step gives out energy. Single points in PySCF, in a triple-zeta basis with diffuse functions (quadruple zeta for CCSD(T)), on ωB97X-D3(BJ) structures, with a shared spin–orbit shift and, unless the value is vertical, zero-point energy. A member may never have been made. Each ion has the lowest form that any start reached. Other isomers weren't searched for, and may lie lower. The check that follows covers only the members that are marked as within it. On 16 measured thresholds of dissociative ionisation (of halomethanes, three hydrides and three carbonyls), ωB97M-V is off by a mean of 0.25 eV (2.1%), which passes the limit of 3% that was set beforehand, as do its trends."], "members": [{"member": "e⁻ + TaH2F → TaH2⁺ + F + 2 e⁻", "ωB97M-V": 14.24, "PBE0-D3(BJ)": 14.19, "r²SCAN-D4": 14.36, "B2GP-PLYP-D3(BJ)": 14.22, "CCSD(T)": 14.26}, {"member": "e⁻ + TaHF2 → TaHF⁺ + F + 2 e⁻", "note": "The singlet of TaHF2 lies too close to its triplet to be sure of its spin.", "ωB97M-V": 14.45, "PBE0-D3(BJ)": 14.39, "r²SCAN-D4": 14.55, "B2GP-PLYP-D3(BJ)": 14.47, "CCSD(T)": 14.5}, {"member": "e⁻ + TaF3 → TaF2⁺ + F + 2 e⁻", "ωB97M-V": 14.69, "PBE0-D3(BJ)": 14.42, "r²SCAN-D4": 14.5, "B2GP-PLYP-D3(BJ)": 14.64, "CCSD(T)": 14.71}], "agreement": {"margin": 0.05, "all methods": {"on_each_member's_sign": {"agree": 3, "disagree": 0}, "on_each_pair's_order": {"agree": 2, "disagree": 0, "too_close_to_tell": 1}}, "PBE0-D3(BJ) against ωB97M-V": {"on_each_member's_sign": {"agree": 3, "disagree": 0}, "on_each_pair's_order": {"agree": 2, "disagree": 0, "too_close_to_tell": 1}, "mean_difference": -0.127, "mean_absolute_difference_as_percent_of_the_mean_size": 0.9, "mean_absolute_difference_in_changes_between_members_as_percent_of_their_mean_size": 48.9}, "r²SCAN-D4 against ωB97M-V": {"on_each_member's_sign": {"agree": 3, "disagree": 0}, "on_each_pair's_order": {"agree": 2, "disagree": 0, "too_close_to_tell": 1}, "mean_difference": 0.01, "mean_absolute_difference_as_percent_of_the_mean_size": 0.9, "mean_absolute_difference_in_changes_between_members_as_percent_of_their_mean_size": 68.9}, "B2GP-PLYP-D3(BJ) against ωB97M-V": {"on_each_member's_sign": {"agree": 3, "disagree": 0}, "on_each_pair's_order": {"agree": 3, "disagree": 0}, "mean_difference": -0.0167, "mean_absolute_difference_as_percent_of_the_mean_size": 0.2, "mean_absolute_difference_in_changes_between_members_as_percent_of_their_mean_size": 15.6}, "CCSD(T) against ωB97M-V": {"on_each_member's_sign": {"agree": 3, "disagree": 0}, "on_each_pair's_order": {"agree": 3, "disagree": 0}, "mean_difference": 0.03, "mean_absolute_difference_as_percent_of_the_mean_size": 0.2, "mean_absolute_difference_in_changes_between_members_as_percent_of_their_mean_size": 6.7}}}, {"quantity": "the threshold at 0 K of dissociative attachment, with the electron on what remains, in eV", "methods_and_checks": ["A threshold is the least energy that an electron has to bring for the parts at rest, with no barrier or resonance calculated, and a negative one means that the step gives out energy. Single points in PySCF, in a triple-zeta basis with diffuse functions (quadruple zeta for CCSD(T)), on ωB97X-D3(BJ) structures, with a shared spin–orbit shift and, unless the value is vertical, zero-point energy. A member may never have been made. Each ion has the lowest form that any start reached. Other isomers weren't searched for, and may lie lower. Thresholds of attachment aren't checked against measurements."], "members": [{"member": "e⁻ + TaH2F → TaH2⁻ + F", "note": "The methods disagree on the spin of TaH2⁻: the quintet is lower in PBE0-D3(BJ) and r²SCAN-D4, by up to 0.20 eV. The relaxed TaH2⁻ is taken as the triplet in every method. In the reference determinant of B2GP-PLYP-D3(BJ), TaH2⁻ is a mixture of spins (⟨S²⟩ is 2.36, against 2.00 for a pure triplet), which makes B2GP-PLYP-D3(BJ) less sure.", "ωB97M-V": 5.98, "PBE0-D3(BJ)": 5.93, "r²SCAN-D4": 6.11, "B2GP-PLYP-D3(BJ)": 6.1, "CCSD(T)": 5.85}, {"member": "e⁻ + TaHF2 → TaHF⁻ + F", "note": "The singlet of TaHF2 lies too close to its triplet to be sure of its spin. In the reference determinant of B2GP-PLYP-D3(BJ), TaHF⁻ is a mixture of spins (⟨S²⟩ is 2.18, against 2.00 for a pure triplet), which makes B2GP-PLYP-D3(BJ) less sure.", "ωB97M-V": 5.76, "PBE0-D3(BJ)": 5.85, "r²SCAN-D4": 6.12, "B2GP-PLYP-D3(BJ)": 5.9, "CCSD(T)": 5.72}, {"member": "e⁻ + TaF3 → TaF2⁻ + F", "note": "The methods disagree on the spin of TaF2⁻: the singlet is lower in r²SCAN-D4, by up to 0.10 eV. The relaxed TaF2⁻ is taken as the triplet in every method.", "ωB97M-V": 5.19, "PBE0-D3(BJ)": 5.11, "r²SCAN-D4": 5.4, "B2GP-PLYP-D3(BJ)": 5.22, "CCSD(T)": 5.14}], "agreement": {"margin": 0.05, "all methods": {"on_each_member's_sign": {"agree": 3, "disagree": 0}, "on_each_pair's_order": {"agree": 2, "disagree": 0, "too_close_to_tell": 1}}, "PBE0-D3(BJ) against ωB97M-V": {"on_each_member's_sign": {"agree": 3, "disagree": 0}, "on_each_pair's_order": {"agree": 3, "disagree": 0}, "mean_difference": -0.0133, "mean_absolute_difference_as_percent_of_the_mean_size": 1.3, "mean_absolute_difference_in_changes_between_members_as_percent_of_their_mean_size": 21.5}, "r²SCAN-D4 against ωB97M-V": {"on_each_member's_sign": {"agree": 3, "disagree": 0}, "on_each_pair's_order": {"agree": 2, "disagree": 0, "too_close_to_tell": 1}, "mean_difference": 0.233, "mean_absolute_difference_as_percent_of_the_mean_size": 4.1, "mean_absolute_difference_in_changes_between_members_as_percent_of_their_mean_size": 29.1}, "B2GP-PLYP-D3(BJ) against ωB97M-V": {"on_each_member's_sign": {"agree": 3, "disagree": 0}, "on_each_pair's_order": {"agree": 3, "disagree": 0}, "mean_difference": 0.0967, "mean_absolute_difference_as_percent_of_the_mean_size": 1.7, "mean_absolute_difference_in_changes_between_members_as_percent_of_their_mean_size": 13.9}, "CCSD(T) against ωB97M-V": {"on_each_member's_sign": {"agree": 3, "disagree": 0}, "on_each_pair's_order": {"agree": 3, "disagree": 0}, "mean_difference": -0.0733, "mean_absolute_difference_as_percent_of_the_mean_size": 1.3, "mean_absolute_difference_in_changes_between_members_as_percent_of_their_mean_size": 11.4}}}]}